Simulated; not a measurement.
{"material": "amorphous SiO₂/largely crystalline HfO₂ with an oxide layer of 75% Tm and 25% In", "family": "dipole layers between amorphous silica and largely crystalline hafnia", "design": {"dopant": "Tm", "codopant": "In", "share": 25}, "added_cations_1e14_per_cm2": {"In": 1.81, "Tm": 5.44}, "method": "Learned potentials made this structure. NEP89 quenched the two films, and PET-MAD relaxed them, and then, with every mass set to 25 u, melted the middle of the stack at 5000 K, held it at 3200 K for 4.5 ps, cooled it to 1400 K in 9 ps and then to 100 K, and relaxed it. r²SCAN in our DFT code at 500 eV (PAW, Γ point, dipole correction) then relaxed it for up to 12 steps, towards 0.12 eV/Å. Atoms tagged 0 stayed where the potentials put them, and those tagged 2 moved as one body. The undoped stacks' and crystalline oxides' values were calculated beforehand in our DFT code, with the same PAW files. A threshold shift is the vacuum step of a blank, which is the same stack with a layer of HfO₂, less this stack's. The learned potential is poor for open 4f shells, so it melted Lu in place of Tm, and only the DFT relaxation tells the two apart. There Tm is trivalent, with its 4f electrons held in the core, so their levels are left out of the gap.", "check_against_measurements": "This method missed its check: for six elements, differences between mean shifts were 0.32 V off, where 0.25 was allowed and predicting no change gives 0.44. That supports a large change's direction, and not its size. The other quantities are unchecked. No measured shift was compared for In. No measured shift was compared for Tm.", "limits": "There is no silicon channel, gate metal or fixed charge, and the layer was put at the interface by hand. The potentials have no explicit long-range electrostatics. PET-MAD's energies favour large dipoles more than r²SCAN's do, so it probably exaggerates differences between layers. The slab's free faces can set its gap. The melt's height is fixed by an assumed volume for each oxide, which the added thickness mostly repeats.", "note": "This is one small glass. Its step scatters from glass to glass by 0.6 to 1.2 V, depending on the layer, so only the mean of many is a prediction. A state's shares are as our DFT code divides it among the atoms, and another division would give other shares.", "caution": "Some of these results are doubtful; see the notes after them.", "zero_of_the_shifts": "The blank only adds HfO₂ to HfO₂, which should shift nothing, yet its vacuum step lies 0.26 ± 0.05 V from that of the stack with no layer, for an unknown cause. So the zero of these shifts is unsure by about that much, and those from the blank were mostly more negative than the measured ones. This layer's mean shift is negative from the blank and positive from the stack with no layer, so the calculation doesn't show which way it moves a threshold.", "threshold_shift_of_all_cells_V": {"mean": -0.171, "standard_error": 0.075, "cells": 128, "mean_from_the_stack_with_no_layer": 0.094}, "r2SCAN": {"vacuum_step_hafnia_less_silica_eV": 1.254, "slab_gap_eV": 1.566, "highest_filled_state_shares": {"O": 0.94, "Si": 0.0, "Hf": 0.05, "Tm": 0.0, "In": 0.0}, "lowest_empty_state_shares": {"O": 0.48, "Si": 0.07, "Hf": 0.0, "Tm": 0.02, "In": 0.44}, "threshold_shift_V": -1.708, "largest_force_left_eV_per_angstrom": 0.256, "dopants": {"In": {"effective_coordination_number": 4.92, "oxygen_bond_angstrom": 2.164, "share_of_its_oxygens_on_Si": 0.55, "share_of_its_oxygens_on_Hf": 0.64}, "Tm": {"effective_coordination_number": 5.15, "oxygen_bond_angstrom": 2.197, "share_of_its_oxygens_on_Si": 0.71, "share_of_its_oxygens_on_Hf": 0.54}}, "Si_O_Si_bridges": 37, "oxygens_on_one_Si": 22, "O_O_bonds": 0}, "structure_from_the_learned_potentials": {"cell_angstrom": [10.5, 10.5, 29.0], "elements": "O O Si Si Si O O O Si O O Si O O Si O Si O Si Si O O O O O Si O Si O O O O Si O Si Si O O Si O O O O Si O O O O O O Si O O Si O O O O O O Si O Si O Si Si O O O Si Si O O O O O O O Hf O O Hf O Hf O Hf Hf O Hf O Hf Hf O O Hf O O O Hf O O O O O O Hf O O Hf O O Hf O O Hf O Hf O Hf O Hf Hf Hf O Hf O Hf O O O Hf O O O O O O O O O Hf O O Hf Tm O O O O O In Tm O O Tm O In O O O Tm O Tm Tm", "tags": "11100011100110011011101000011110000000100010011110101111001111101011100022111121112122111221121122212221122111211111211112212211121212112211111211111111111111111111", "positions_angstrom": [[0.668, 8.542, 11.609], [0.016, 1.125, 9.18], [8.117, 6.505, 13.17], [5.177, 0.056, 6.847], [10.236, 8.836, 7.233], [8.065, 0.122, 8.546], [9.567, 0.211, 17.901], [9.079, 10.432, 10.97], [10.47, 8.345, 13.032], [1.141, 4.42, 7.626], [4.697, 5.555, 5.666], [8.583, 1.222, 18.799], [1.372, 1.068, 15.898], [2.021, 5.082, 5.262], [1.091, 3.98, 6.06], [3.514, 5.635, 13.177], [4.298, 9.736, 12.694], [6.965, 6.523, 6.81], [9.407, 10.469, 9.416], [4.899, 5.044, 9.445], [1.429, 6.484, 9.505], [5.476, 10.496, 8.41], [7.966, 6.719, 9.228], [4.266, 1.364, 6.448], [8.49, 2.088, 6.817], [3.159, 6.142, 5.792], [2.283, 10.496, 5.476], [4.36, 0.131, 9.666], [9.313, 5.38, 13.043], [1.587, 1.186, 11.096], [5.373, 6.532, 9.956], [9.384, 10.019, 6.437], [2.674, 8.983, 5.99], [4.204, 9.258, 6.567], [2.622, 1.268, 6.46], [8.585, 3.684, 6.473], [8.774, 4.814, 7.654], [2.877, 6.382, 7.379], [1.595, 0.779, 9.519], [6.706, 0.15, 6.24], [2.934, 7.616, 5.108], [1.292, 8.655, 6.822], [9.54, 2.183, 15.238], [8.154, 0.487, 6.968], [1.854, 2.555, 5.882], [6.965, 8.657, 10.699], [3.296, 4.775, 9.334], [2.8, 9.921, 9.656], [3.586, 3.188, 12.172], [9.471, 7.399, 7.04], [4.747, 2.675, 11.127], [7.084, 4.106, 5.882], [5.471, 3.947, 10.49], [8.143, 1.767, 14.54], [4.843, 10.018, 11.102], [2.985, 3.309, 14.611], [10.009, 3.853, 5.627], [5.543, 4.683, 8.03], [3.53, 8.311, 12.59], [7.202, 6.32, 11.846], [6.903, 7.1, 10.423], [1.218, 4.424, 12.994], [0.222, 5.437, 13.791], [2.164, 1.002, 8.02], [2.826, 4.194, 13.266], [2.068, 5.464, 8.442], [7.511, 6.398, 14.633], [4.12, 1.718, 9.937], [5.764, 1.8, 12.025], [8.352, 6.4, 7.672], [6.032, 5.204, 6.556], [10.206, 9.215, 8.813], [9.503, 3.175, 22.247], [1.997, 10.035, 21.628], [7.972, 2.572, 18.172], [10.436, 6.043, 18.006], [2.818, 8.109, 20.207], [7.843, 8.665, 20.264], [3.44, 8.436, 22.077], [5.03, 6.787, 18.202], [7.75, 4.384, 20.178], [3.532, 7.151, 14.526], [10.082, 8.519, 23.892], [5.845, 3.428, 20.701], [2.028, 1.44, 23.553], [3.209, 1.399, 21.89], [6.076, 9.597, 15.595], [5.165, 5.584, 20.936], [8.911, 4.623, 18.574], [4.257, 3.217, 22.043], [8.814, 1.256, 22.043], [3.716, 8.493, 18.46], [2.415, 3.6, 17.709], [6.938, 4.591, 22.788], [6.057, 10.438, 20.885], [8.509, 1.424, 12.956], [9.894, 6.869, 22.006], [7.34, 7.582, 23.818], [6.065, 6.455, 22.867], [4.577, 9.32, 16.851], [10.008, 10.01, 21.752], [1.633, 3.391, 21.754], [2.109, 8.487, 23.707], [7.08, 1.895, 21.259], [5.787, 9.734, 13.447], [0.754, 6.762, 23.467], [1.851, 6.651, 21.768], [4.837, 1.476, 20.365], [1.056, 6.723, 19.804], [2.615, 5.032, 19.874], [2.02, 4.866, 23.776], [6.674, 6.453, 16.49], [7.822, 0.266, 15.209], [7.756, 4.776, 16.895], [2.951, 10.408, 16.154], [5.333, 9.069, 19.431], [8.848, 5.079, 22.008], [10.493, 8.44, 19.381], [1.341, 3.418, 19.579], [5.163, 3.806, 18.728], [3.771, 5.097, 17.833], [3.151, 5.012, 22.068], [0.64, 3.224, 23.448], [5.204, 4.944, 16.344], [8.51, 8.378, 22.413], [10.024, 1.258, 23.735], [0.902, 6.898, 16.506], [2.362, 8.626, 15.403], [0.242, 5.145, 15.38], [7.507, 10.172, 22.411], [6.26, 7.201, 19.94], [10.044, 5.049, 23.788], [1.993, 1.584, 20.049], [5.524, 8.227, 21.63], [7.561, 6.659, 21.457], [10.382, 4.961, 20.248], [4.07, 6.602, 23.128], [4.436, 10.36, 22.315], [10.422, 3.279, 18.107], [4.819, 0.961, 15.801], [8.609, 8.755, 18.439], [7.755, 6.782, 18.45], [2.268, 6.953, 18.082], [0.816, 10.108, 23.341], [0.941, 3.149, 16.191], [9.58, 1.433, 20.084], [3.471, 0.369, 13.453], [2.76, 5.981, 15.908], [5.317, 7.65, 15.137], [8.885, 7.976, 13.007], [10.445, 0.837, 12.289], [2.328, 7.925, 10.676], [6.791, 2.634, 14.774], [0.072, 9.817, 13.743], [6.326, 3.195, 16.95], [10.105, 8.408, 16.531], [0.84, 10.34, 19.839], [2.345, 9.978, 18.022], [7.288, 8.552, 16.75], [0.734, 7.052, 13.8], [7.077, 10.411, 11.819], [7.375, 0.164, 18.982], [10.032, 10.427, 15.828], [4.707, 2.084, 14.038]]}, "structure_after_r2SCAN": {"cell_angstrom": [10.5, 10.5, 29.0], "elements": "O O Si Si Si O O O Si O O Si O O Si O Si O Si Si O O O O O Si O Si O O O O Si O Si Si O O Si O O O O Si O O O O O O Si O O Si O O O O O O Si O Si O Si Si O O O Si Si O O O O O O O Hf O O Hf O Hf O Hf Hf O Hf O Hf Hf O O Hf O O O Hf O O O O O O Hf O O Hf O O Hf O O Hf O Hf O Hf O Hf Hf Hf O Hf O Hf O O O Hf O O O O O O O O O Hf O O Hf Tm O O O O O In Tm O O Tm O In O O O Tm O Tm Tm", "tags": "11100011100110011011101000011110000000100010011110101111001111101011100022111121112122111221121122212221122111211111211112212211121212112211111211111111111111111111", "positions_angstrom": [[0.786, 8.39, 11.439], [0.04, 1.123, 9.162], [8.189, 6.475, 12.986], [5.177, 0.056, 6.847], [10.236, 8.836, 7.233], [8.065, 0.122, 8.546], [9.908, -0.011, 17.73], [9.165, 10.376, 10.961], [10.538, 8.291, 12.838], [1.141, 4.42, 7.626], [4.697, 5.555, 5.666], [8.906, 1.004, 18.594], [1.63, 1.012, 15.749], [2.021, 5.082, 5.262], [1.091, 3.98, 6.06], [3.416, 5.785, 12.706], [4.456, 9.824, 12.727], [6.965, 6.523, 6.81], [9.43, 10.47, 9.41], [4.898, 5.059, 9.436], [1.412, 6.45, 9.493], [5.476, 10.496, 8.41], [7.947, 6.705, 9.209], [4.266, 1.364, 6.448], [8.49, 2.088, 6.817], [3.159, 6.142, 5.792], [2.283, 10.496, 5.476], [4.361, 0.155, 9.659], [9.374, 5.372, 12.748], [1.613, 1.138, 11.093], [5.314, 6.58, 9.896], [9.384, 10.019, 6.437], [2.674, 8.983, 5.99], [4.204, 9.258, 6.567], [2.622, 1.268, 6.46], [8.585, 3.684, 6.473], [8.774, 4.814, 7.654], [2.877, 6.382, 7.379], [1.61, 0.724, 9.526], [6.706, 0.15, 6.24], [2.934, 7.616, 5.108], [1.292, 8.655, 6.822], [9.881, 1.986, 14.765], [8.154, 0.487, 6.968], [1.854, 2.555, 5.882], [6.9, 8.707, 10.53], [3.303, 4.776, 9.325], [2.842, 9.907, 9.648], [3.599, 3.221, 11.995], [9.471, 7.399, 7.04], [4.805, 2.695, 11.049], [7.084, 4.106, 5.882], [5.541, 3.991, 10.456], [8.328, 1.636, 14.399], [4.865, 10.144, 11.117], [3.002, 3.486, 14.354], [10.009, 3.853, 5.627], [5.543, 4.683, 8.03], [3.65, 8.439, 12.574], [7.142, 6.366, 11.757], [6.857, 7.146, 10.349], [1.211, 4.42, 12.698], [0.248, 5.404, 13.572], [2.164, 1.002, 8.02], [2.819, 4.3, 12.966], [2.068, 5.464, 8.442], [7.661, 6.259, 14.457], [4.185, 1.762, 9.842], [5.804, 1.869, 11.996], [8.352, 6.4, 7.672], [6.032, 5.204, 6.556], [10.206, 9.215, 8.813], [9.833, 2.967, 21.995], [2.327, 9.828, 21.376], [8.264, 2.32, 17.936], [10.719, 5.859, 17.781], [3.233, 7.889, 19.9], [8.191, 8.424, 20.021], [3.77, 8.228, 21.825], [5.348, 6.594, 17.896], [8.075, 4.139, 19.946], [3.711, 7.148, 14.333], [10.412, 8.312, 23.64], [6.205, 3.229, 20.547], [2.358, 1.233, 23.301], [3.539, 1.192, 21.638], [6.511, 9.233, 15.398], [5.48, 5.395, 20.696], [9.173, 4.424, 18.322], [4.587, 3.01, 21.791], [9.144, 1.049, 21.79], [4.051, 8.35, 18.127], [2.67, 3.473, 17.467], [7.268, 4.384, 22.536], [6.383, 10.222, 20.643], [8.464, 1.38, 12.783], [10.224, 6.662, 21.754], [7.67, 7.375, 23.566], [6.395, 6.248, 22.615], [5.067, 9.528, 16.622], [10.338, 9.803, 21.5], [1.962, 3.184, 21.502], [2.439, 8.28, 23.455], [7.396, 1.676, 21.045], [5.986, 9.658, 13.338], [1.084, 6.554, 23.215], [2.181, 6.443, 21.516], [5.173, 1.257, 20.099], [1.408, 6.51, 19.557], [2.911, 4.832, 19.635], [2.35, 4.659, 23.524], [6.896, 6.129, 16.348], [8.102, 0.151, 15.131], [7.942, 4.483, 16.699], [3.326, 10.548, 16.029], [5.67, 8.84, 19.143], [9.178, 4.871, 21.756], [10.867, 8.231, 19.136], [1.6, 3.213, 19.338], [5.427, 3.659, 18.616], [4.058, 4.881, 17.719], [3.481, 4.804, 21.816], [0.97, 3.016, 23.196], [5.378, 4.622, 16.128], [8.84, 8.171, 22.161], [10.354, 1.051, 23.483], [1.132, 6.738, 16.285], [2.788, 8.622, 15.326], [0.294, 5.033, 15.138], [7.837, 9.965, 22.159], [6.557, 6.983, 19.702], [10.374, 4.842, 23.536], [2.303, 1.404, 19.797], [5.854, 8.019, 21.378], [7.879, 6.442, 21.202], [10.694, 4.755, 20.004], [4.4, 6.395, 22.876], [4.766, 10.152, 22.063], [10.696, 3.109, 17.83], [4.744, 1.555, 15.98], [8.966, 8.498, 18.228], [8.062, 6.503, 18.252], [2.603, 6.757, 17.794], [1.146, 9.901, 23.089], [1.232, 3.112, 15.913], [9.916, 1.282, 19.849], [3.78, 0.43, 13.668], [2.847, 5.874, 15.482], [5.504, 7.442, 15.05], [8.937, 7.957, 12.838], [10.464, 0.94, 12.327], [2.535, 7.688, 10.758], [7.021, 2.516, 14.709], [0.207, 9.746, 13.548], [6.438, 2.82, 16.892], [10.398, 8.276, 16.309], [1.186, 10.145, 19.582], [2.715, 9.867, 17.845], [7.668, 8.223, 16.543], [0.76, 7.012, 13.656], [7.116, 10.469, 11.674], [7.712, -0.063, 18.786], [10.369, 10.307, 15.66], [4.86, 2.36, 14.074]]}, "notes_on_the_results": {"known_limit": "Where our DFT code holds a lanthanide's 4f shell in the core, it uses pslibrary's PAW files with an added f projector. That projector was set by agreement with VASP, so a repeat in VASP isn't wholly independent. "}, "run_times": ["melt and quench of 2 cells with the learned potential PET-MAD, 64 runs (164 atoms): 2,062 to 6,628 s each on 4 vCPUs (AMD EPYC, Intel Xeon).", "r²SCAN relaxation in our DFT code, 128 runs (164 atoms): 166 to 1,168 s each on 16 vCPUs (AMD EPYC, Intel Xeon).", "HSE06 single point in our DFT code, 4 runs (164 atoms): 522 to 1,091 s each on 16 vCPUs (AMD EPYC, Intel Xeon)."]}